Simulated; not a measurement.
{"formula": "KYGeS4", "space_group": "P2_1", "property": "surface energy and band edges", "of": {"face": "(1 0 -1)", "termination": "Y, with S at 0.10 Å beneath it as cut"}, "method": {"name": "r²SCAN+rVV10 on a slab, with HSE06 for the band edges that are marked so", "program": "dft", "known_error": "In our tests on ten faces, ionisation energies were on average 0.4 eV off in HSE06 and 0.8 in r²SCAN, and up to 1.1 and 1.7 too low (MgO), and seven faces' affinities 0.3 and 0.4 eV off on average, and up to 0.9 and 1.2; the surface energy is untested."}, "notes": ["The band edges are the crystal's own, and leave out the face's states in the gap.", "The cut breaks 6.7 Y–S (2.81 to 2.88 Å) and 3.4 K–S (3.18 Å) bonds per nm², for the two new faces together.", "The slab is bare and stoichiometric. A learned potential (PET-OMat) chose its cut and starting positions, from which r²SCAN+rVV10 relaxed it, with its middle held. A reconstruction may have been missed.", "The remaining notes are on the crystal's structure and ground state.", "The gap in r²SCAN+rVV10 is typically 20 to 30% too narrow, by our tests."], "structure": {"cell": {"a": 6.462, "b": 6.639, "c": 8.515, "beta": 107.81}, "sites": [["K", "2a", 0.2393, 0, 0.4375], ["Y", "2a", 0.2698, 0.0158, 0.9476], ["Ge", "2a", 0.2782, 0.4812, 0.1777], ["S", "2a", 0.0667, 0.4173, 0.9247], ["S", "2a", 0.0764, 0.4787, 0.3411], ["S", "2a", 0.4717, 0.7417, 0.7773], ["S", "2a", 0.4859, 0.752, 0.2057]], "relaxed_in": "r²SCAN+rVV10", "starting_structure": "a calculated one from the Materials Project", "slab": {"atoms": 42, "thickness_A": 17.5, "surface_cell": {"a": 6.64, "b": 8.98, "gamma": 90.0}}}, "values": {"surface_energy_J_per_m2": 0.47, "ionisation_energy_eV": 5.6, "electron_affinity_eV": 2.8, "ionisation_energy_hse06_eV": 5.94, "electron_affinity_hse06_eV": 2.49, "gap_at_face_eV": 2.44, "filled_surface_states_above_valence_top_eV": 0.36, "tensile_surface_stress_averaged_over_directions_N_per_m": -0.3, "outer_atoms_move_out_from_slab_middle_A": {"Y": -0.46}}, "ground_state": {"method": "r²SCAN+rVV10", "program": "dft", "energy_above_hull_meV_per_atom": 0, "magnetic_order": "none"}, "run_times": {"this_property": ["The learned potential PET-OMat, first guess at the structure, which DFT may not use (14 atoms): 14 s on 4 vCPUs (AMD EPYC).", "The learned potential PET-OMat, screening and relaxations of candidate slabs, 5 runs (at most 128 atoms): from 58 s (1 face) to 6.2 min (13 faces) on 16 vCPUs, summing to 14 min.", "r²SCAN+rVV10 relaxation in a fixed cell, 6 runs (cell with vacuum): from 11 s (28 atoms, 6 k-points, 5 steps) to 50 s (112 atoms, 3 k-points, 5 steps) on 16 vCPUs, summing to 2.8 min.", "r²SCAN+rVV10 single point, 13 runs: from 7 s (28 atoms, 12 k-points, cell with vacuum) to 3.5 min (42 atoms, 63 k-points, cell with vacuum) on 16 vCPUs, summing to 8.8 min.", "r²SCAN+rVV10 single point, 7 runs: from 23 s (14 atoms, 48 k-points) to 27 s (28 atoms, 4 k-points, cell with vacuum) on 4 vCPUs (Intel Xeon), summing to 2.9 min.", "r²SCAN+rVV10 single point with band energies, 3 runs (cell with vacuum): from 21 s (42 atoms, 16 k-points, bands at 16 k-points) to 1.7 min (112 atoms, 4 k-points, bands at 10 k-points) on 16 vCPUs (AMD EPYC), summing to 2.5 min.", "r²SCAN+rVV10 single point with band energies, 2 runs (14 atoms, bands at 1 k-point): 14 s (24 k-points) and 15 s (30 k-points) on 4 vCPUs (Intel Xeon).", "HSE06 single point with band energies (14 atoms, 30 k-points, bands at 3 k-points): 17 s on 16 vCPUs (Intel Xeon).", "HSE06 single point, 3 runs (cell with vacuum): from 13 s (28 atoms, 4 k-points) to 74 s (70 atoms, 2 k-points) on 16 vCPUs (AMD EPYC), summing to 1.7 min.", "Together these used 8.2 vCPU-hours.", "These runs were for 5 cuts of its faces together."]}}